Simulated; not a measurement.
{"formula": "BiSbO4", "space_group": "C2/c", "property": "the optical frequencies, with the atoms that move in each", "method": {"name": "lattice dynamics at Γ, starting from the crystal as relaxed in optB88-vdW", "program": "VASP 6.6.1", "run_in": "optB88-vdW", "as_run": ["VASP calculated the vibrations at Γ from displacements in optB88-vdW, for the relaxed crystal."], "in_general": "The harmonic frequencies at the zone centre of the primitive cell are calculated in the ground state's own method and magnetic order, for a metal or an insulator. They leave out the longitudinal shift, anharmonicity and the rest of the zone, so they can't show that a crystal is stable. Against 15 or more crystals' measurements, r²SCAN's and HSE06's highest frequency was typically 2 or 3% off, more if soft. Our DFT code gives the force constants, or VASP the forces on displaced atoms, from which our own scripts take them. The scripts impose the crystal's symmetry and the acoustic sum rule, and find the modes."}, "notes": ["VASP calculated the vibrations at Γ from displacements in optB88-vdW, for the relaxed crystal."], "values": {"lowest_optical_vibration_at_Γ_in_cm⁻¹": 55, "highest_vibration_at_Γ_without_the_longitudinal_shift_in_cm⁻¹": 708}, "structure": {"cell": {"a": 12.105, "b": 4.986, "c": 5.538, "beta": 106.07}, "sites": [["Bi", "4e", 0, 0.2434, 0.25], ["Sb", "4c", 0.25, 0.25, 0], ["O", "8f", 0.0955, 0.094, 0.9628], ["O", "8f", 0.1845, 0.4508, 0.6712]], "relaxed_in": "optB88-vdW", "starting_structure": "a measured one from the Crystallography Open Database"}, "notes_on_the_results": {"notes": ["Optical vibrations at Γ in cm⁻¹, each with the element that has the largest share of its kinetic energy: 55 (99% Bi), 72 (44% Bi), 116 (47% Sb), 134 (67% Bi), 134 (99% Bi), 148 (44% O), 155 (70% O), 179 (66% O), 197 (82% Sb), 205 (99% O), 235 (81% O), 238 (99% O), 244 (75% O), 255 (84% Sb), 264 (70% Sb), 296 (99% O), 308 (91% O), 357 (89% O), 377 (99% O), 378 (85% O), 398 (100% O), 399 (59% O), 422 (100% O), 451 (100% O), 491 (93% O), 532 (100% O), 568 (100% O), 570 (95% O), 591 (93% O), 620 (94% O), 650 (95% O), 690 (100% O), 708 (100% O). In a polar crystal these are the transverse frequencies.", "Each element's frequency in cm⁻¹, if one of its atoms moved in every primitive cell, all in step, with the other atoms held, as a root mean square over sites and directions: Bi 117, Sb 248 and O 441. The root mean square of all the frequencies at Γ, with the three acoustic ones as zero, is 377 cm⁻¹."]}, "run_times": {"this_calculation": ["VASP, optB88-vdW forces in one displaced cell for Γ phonons, 18 runs (12 atoms, 100 k-points): 2.2 to 5.0 min each on 16 vCPUs, summing to 64 min."]}}